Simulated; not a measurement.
{"formula": "PbSe", "space_group": "P6_3mc", "property": "orbital make-up of the electronic states", "method": {"name": "r²SCAN+rVV10, with Löwdin's projections of the states", "program": "our DFT code", "known_error": "In our tests on 61 crystals, our DFT code and VASP agreed within 0.05 eV on a centre and 1 point on a share nine times in ten, but another choice of orbitals often changes a share by 10 to 60% of itself, and typically moves a centre by 0.1 eV, or by 0.3 for an early metal's d and 0.7 for a metal's p."}, "notes": ["Our DFT code projects the states on free atoms' orbitals, made orthogonal by Löwdin's method, and our own script averages over energy, so counts and shares are approximate.", "A shell's centre is the mean energy of the middle 80% of its filled states, over all its element's atoms, and its marks are the means around their 10% and 90% points. Its count includes its share of the bonds, so a formally empty shell has one too.", "Energies are from the valence-band top, and states are counted down to −17 eV. A shell may have gaps between its marks, so its centre is a mean and needn't be a level. Weight in a distant band can pull a mark far out, and the centre too.", "The shares of the highest filled and the lowest empty state are means over any states that are degenerate with them. Those within 0.3 eV can differ, since a flatter band nearby can outweigh that state.", "The rest of the states lies in shells that aren't named, such as most elements' outer s, or in no orbital, as between the atoms.", "These states are calculated without spin–orbit coupling, which would split Pb 6p and Se 4p, and could mix or swap the make-up of the band edges.", "The remaining notes are on the crystal's structure and ground state.", "Without spin–orbit coupling, the gap in r²SCAN+rVV10 of a compound of Pb, Bi or Po can be far wider than the real one, as it is in PbTe and Bi₂Te₃.", "With spin–orbit coupling a gap in r²SCAN+rVV10 is usually too narrow, so it needn't be nearer the real one than the gap without."], "values": {"filled_shells": {"Pb 6s": {"electrons_per_atom": 1.9, "centre_eV": -7.85, "lower_mark_eV": -9.9, "upper_mark_eV": -2.0}, "Pb 6p": {"electrons_per_atom": 1.6, "centre_eV": null, "lower_mark_eV": null, "upper_mark_eV": -1.9}, "Se 4p": {"electrons_per_atom": 4.6, "centre_eV": -2.67, "lower_mark_eV": -5.6, "upper_mark_eV": -1.2}}, "shares_within_0.3_eV_of_the_valence_band_top_percent": {"Se 4p": 68, "Pb 6s": 22, "Pb 6p": 8, "the rest": 2}, "shares_within_0.3_eV_of_the_conduction_band_bottom_percent": {"Pb 6p": 74, "Se 4p": 6, "Pb 6s": 1, "the rest": 19}, "shares_of_the_highest_filled_state_percent": {"Se 4p": 75, "Pb 6s": 23, "Pb 6p": 2}, "shares_of_the_lowest_empty_state_percent": {"Pb 6p": 78, "Se 4p": 1, "the rest": 21}}, "structure": {"cell": {"a": 4.233, "c": 7.626}, "sites": [["Pb", "2a", 0, 0, 0], ["Se", "2b", "1/3", "2/3", 0.2242]], "relaxed_in": "r²SCAN+rVV10", "starting_structure": "a calculated one from the Alexandria database"}, "ground_state": {"method": "r²SCAN+rVV10", "program": "our DFT code", "energy_above_hull_meV_per_atom": 56, "magnetic_order": "none"}, "notes_on_the_results": {"notes": ["Part of Pb 6p lies far down, among the s bands, which pull its lower mark down to −12.6 eV, and can pull its centre too, which comes out at −4.27 eV, so neither is given as a value.", "The remaining notes are on the crystal's structure and ground state.", "The crystal lies 56 meV per atom above another structure of this formula, a measured one (COD 9011360) in space group Fm-3m."]}, "run_times": {"this_property": ["Our DFT code, r²SCAN+rVV10 single point with density of states (4 atoms, 256 k-points, 1,800-point k-mesh for the density of states): 27 s on 4 vCPUs (AMD EPYC)."]}}